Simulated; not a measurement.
{"formula": "BiIrBr6", "space_group": "C2", "property": "refractive index and optical absorption", "method": {"name": "r²SCAN+rVV10 by independent particles, moved to HSE06's gap, without excitons, local fields, phonons or spin–orbit coupling", "program": "dft", "known_error": "In our tests on 54 crystals with direct gaps over 1.2 eV, it missed the refractive index measured below the gap by 3% on average, while Abbe numbers were about a quarter too high, and absorption near the edge was often only half the measured."}, "notes": ["Local fields would lower the index and the absorption most for light polarised perpendicular to its layers. In our tests on four layered semiconductors, that index less the one within the layers was 0.2 to 0.6 too high, so a large birefringence may be half the real one, and a small one many times too small or of the wrong sign. If p, d or f levels of Bi and Ir form a band edge, spin–orbit coupling mixes them, which can brighten a weak or forbidden transition, though not one that parity forbids.", "If this gap lies between the filled and the empty d levels of Ir, excitations within that shell can absorb light far below it.", "The onsets share the error of HSE06's gap. In our tests on nine compounds of Pd, Pt or Ir without moments, none an oxide, fluoride or chloride, HSE06 missed the measured gap by 0.3 eV on average, either way.", "Coordinates of k are in the reciprocal axes of the conventional cell.", "The remaining notes are on the crystal's structure and ground state.", "Without spin–orbit coupling, the gap in r²SCAN+rVV10 of a compound of Pb, Bi or Po can be far wider than the real one, as it is in PbTe and Bi₂Te₃.", "With spin–orbit coupling a gap in r²SCAN+rVV10 is usually too narrow, so it needn't be nearer the real one than the gap without."], "caution": "Some of these results are doubtful; see the notes after them.", "values": {"refractive_index_at_long_wavelengths": 2.26, "electronic_permittivity": 5.11, "refractive_index_at_589_nm": 2.39, "refractive_index_at_589_nm_by_polarisation": {"nearly perpendicular to the ab plane": 2.31, "along b": 2.42, "at 4° from a": 2.43}, "birefringence_at_long_wavelengths": 0.097, "birefringence_at_589_nm": 0.117, "abbe_number": 12, "onset_of_direct_absorption_at_1_per_μm_eV": 2.83, "onset_above_band_gap_eV": 0.27, "onset_of_direct_absorption_at_10_per_μm_eV": 3.94, "direct_absorption_at_589_nm_per_μm": 0, "efficiency_of_an_ideal_solar_cell_0.5_μm_thick_by_direct_absorption_percent": 6.0}, "structure": {"cell": {"a": 6.816, "b": 11.82, "c": 6.546, "beta": 109.99}, "sites": [["Bi", "2a", 0, 0, 0], ["Ir", "2a", 0, 0.3323, 0], ["Br", "4c", 0.2204, 0.3286, 0.7634], ["Br", "4c", 0.2301, 0.1874, 0.2487], ["Br", "4c", 0.2221, 0.4811, 0.2448]], "relaxed_in": "r²SCAN+rVV10", "starting_structure": "a calculated one from the Open Quantum Materials Database"}, "ground_state": {"method": "r²SCAN+rVV10", "program": "dft", "energy_above_hull_meV_per_atom": 34, "magnetic_order": "none"}, "notes_on_the_results": {"notes": ["Every transition is moved up by 0.90 eV, which makes the least direct gap 2.75 eV, as in HSE06. The band gap in HSE06 is 2.56 eV, and without phonons nothing is absorbed between the two.", "The transition across r²SCAN+rVV10's least direct gap, at a point near k = (0, 0.67, 0.5), is weak: its Kane energy 2|p|²/m is 0.03 eV, as a mean over polarisations. The first transition at that point whose mean Kane energy is 1 eV or more lies 2.53 eV higher.", "The polarisations' onsets lie close together: their spread, from where one reaches 1 per μm to where all do, is 0.05 eV.", "Up to 10 eV, the mean ε₂, smoothed by 0.1 eV, has peaks of 1.1 at 3.5 eV, 6.3 at 4.5 eV and 9.8 at 5.7 eV.", "Sunlight (AM1.5G) offers 5.5 mA/cm² above the band gap of 2.56 eV, of which a film 500 nm thick on a mirror, with no reflection at its front, absorbs 2.9 by direct transitions. With only the radiative loss of a perfect absorber with that gap, a film's efficiency would be 6.0%.", "Spin–orbit coupling, which is left out, narrows the least direct gap by 0.55 eV, and may move the onsets by as much. The Abbe number would be lower, with the edge so near to blue light. A solar cell's efficiency could be far from this one."]}, "run_times": {"this_property": ["HSE06 single point with band energies (8 atoms, 36 k-points, bands at 8 k-points): 23 s on 16 vCPUs (Intel Xeon).", "r²SCAN+rVV10 single point with independent-particle optics (8 atoms, 80 k-points, 86 bands, k·p interpolation between the k-points): 71 s on 4 vCPUs (Intel Xeon).", "r²SCAN+rVV10 single point with independent-particle optics (8 atoms, 80 k-points, 1 k-point for the optics, 21 empty bands): 43 s on 4 vCPUs (Intel Xeon).", "Together these used 14 vCPU-minutes."]}}